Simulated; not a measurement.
{"formula": "EuIn2As2", "space_group": "P6_3/mmc", "property": "sound speeds, the Debye temperature, and rough estimates of the thermal conductivity", "method": {"name": "Christoffel's equation for sound, starting from the crystal as relaxed in revPBE+D3", "program": "dft", "run_in": "revPBE+D3", "by_quantity": ["Debye temperature, longitudinal speed of sound, transverse speed of sound: revPBE+D3, from the elastic constants"], "in_general": "The elastic constants, from strained cells in the ground state's own method, give the speeds and the Debye temperature. Cahill's model gives the conductivity of a glass, and Slack's formula a rough one for the crystal, with no scattering calculated and the anharmonicity guessed from Poisson's ratio. In our test on 51 measured crystals, with r²SCAN's elastic constants, Slack's was typically off by a factor of 2.6, either way. The ground state's own program gives the stresses. Our own scripts fit the elastic constants to them, and apply the published formulas."}, "caution": "Some of these results are doubtful; see the notes after them.", "structure": {"cell": {"a": 4.205, "c": 17.629}, "sites": [["Eu", "2a", 0, 0, 0], ["In", "4f", "1/3", "2/3", 0.1713], ["As", "4f", "1/3", "2/3", 0.6033]], "relaxed_in": "revPBE+D3", "starting_structure": "a measured one from the Crystallography Open Database"}, "values": {"longitudinal_sound_speed_of_a_polycrystal_in_km/s": 3.61, "shear_sound_speed_of_a_polycrystal_in_km/s": 2.02, "Debye_mean_of_the_sound_speeds_in_km/s": 2.24, "highest_sound_speed_in_any_direction_in_km/s": 3.69, "lowest_sound_speed_in_any_direction_in_km/s": 1.96, "acoustic_impedance_of_a_polycrystal_in_MRayl": 23.6, "Debye_temperature_from_the_elastic_constants_in_K": 223, "least_lattice_thermal_conductivity_at_300_K_by_Cahill's_model_in_W/(m_K)": 0.46, "lattice_thermal_conductivity_at_300_K_by_Slack's_formula_in_W/(m_K)": null}, "notes_on_the_results": {"notes": ["Sound, from the elastic constants by the DFT code's revPBE+D3: in a polycrystal 3.61 km/s lengthwise and 2.02 in shear, from a bulk modulus of 49.9 GPa, a shear modulus of 26.6 GPa and a density of 6.54 g/cm³. Its acoustic impedance is 23.6 MRayl.", "The three waves' speeds in km/s are 3.69, 2.13 and 1.96 along a; 3.47, 1.96 and 1.96 along c. Over all directions they range from 1.96 to 3.69.", "Debye temperature: 223 K, from a mean speed of 2.24 km/s, which is over the single crystal's directions and weights the slowest waves most.", "Cahill's model gives 0.46 W/(m K) at 300 K for the conductivity that its lattice would have as a glass, which is roughly the least that it could have.", "In revPBE+D3 it is a metal, whose electrons carry and scatter heat, so Slack's estimate is left out.", "A strain moves atoms by up to 0.10 Å, so a constant may depend on the strain's size."]}, "run_times": {"this_calculation": ["revPBE+D3 relaxation in a fixed cell for the elastic constants, 5 runs (10 atoms, 1,024 k-points, spin-polarised): from 52 s (3 steps) to 6.7 min (4 steps) on 16 vCPUs, summing to 16 min.", "revPBE+D3 single point for the elastic constants (10 atoms, 1,024 k-points, spin-polarised): 22 s on 16 vCPUs (AMD EPYC).", "Together these used 4.3 vCPU-hours."]}}